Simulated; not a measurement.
{"material": "amorphous B₄₆Si₃₁Zr₂₃ oxide", "family": "silicate glasses and oxynitrides", "design": {"base": "B", "second": "Si", "second_percent": 31, "third": "Zr", "third_percent": 23, "fourth": null, "fourth_percent": 0, "nitrogen": 0}, "nominal_atomic_percent": {"B": 16.61, "O": 63.9, "Si": 11.19, "Zr": 8.3}, "method": "One cell of this glass, which learned potentials quenched from the melt and DFT then relaxed. One cell's values scatter about the glass's. Springs kept the hot anions from pairing. So fast a quench leaves more disorder than a real glass has, and the composition may really crystallise or unmix. VASP then calculated the cells in r²SCAN+rVV10 at one k-point, without spin. A cell counts as relaxed if no force is over 0.15 eV/Å. A learned potential proposes how the ions follow a strain or a field, and directions in which it slides are pinned. That can leave one cell's modulus a fifth too high. The moduli are Voigt's averages, an upper bound. Neighbours are counted within 1.32 times the cation's usual distance to its three nearest anions, and their means are over the cations. The mean bond length averages each kind of bond's median. The formation energy is from the elements' crystals and molecules, whose runs had their own cutoff and k-meshes, with no correction. The electrons' responses are plain r²SCAN's. The spectrum is of independent electrons on a finer mesh, with the empty bands raised by HSE06's shift. Tauc's line is fitted where α is 30,000 to 200,000 per cm, and no gap is given where it ends well below the cells' lowest transitions. The index is at 633 nm, from ε∞ in a finite field, with that spectrum's dispersion.", "check_against_measurements": {"summary": "Against measurements on dense films and bulk glasses of oxides and oxynitrides, this method's mean error, and its root-mean-square error in a change, were: density 1% low and 5% (45 cases); Young's modulus 18% low and 21% (29 cases); index 1% high and 3% (34 cases); dielectric constant κ 3% low and 37% (76 cases); Tauc gap 13% low and 23% (31 cases, and 1 with no value). Over amorphous materials of all sorts, they were 1% high and 2% for 50 bond lengths, and 1% high and 13% for 53 coordination numbers. No formation energy or thermal conductivity was compared.", "properties": {"density": {"bar": "met", "least_change_taken_as_resolved": "12%"}, "Young's modulus": {"bar": "missed, with an error in a change of 21% (23% among films), against a bar of 11% and 64% for predicting no change", "least_change_taken_as_resolved": "26%"}, "refractive index": {"bar": "missed, with an error in a change of 4.1% among films, against a bar of 3.5% and 19% for predicting no change", "least_change_taken_as_resolved": "7%"}, "dielectric constant κ": {"bar": "missed, with an error in a change of 37% (45% among films), against a bar of 15% and 90% for predicting no change", "least_change_taken_as_resolved": "57%"}, "Tauc gap": {"bar": "missed, with an error in a change of 23%, against a bar of 9% and 39% for predicting no change", "least_change_taken_as_resolved": "26%"}, "mean bond length": {"bar": "missed, with an error in a change of 2.7% among films, against a bar of 2% and 22% for predicting no change", "least_change_taken_as_resolved": "4%"}, "mean coordination number": {"bar": "missed, with an error in a change of 13% (15% among films), against a bar of 10% and 69% for predicting no change", "least_change_taken_as_resolved": "17%"}}}, "atoms_in_the_cell": {"B": 16, "O": 62, "Si": 11, "Zr": 8}, "density_g_per_cm3": 2.966, "youngs_modulus_gpa": 59.753, "mean_coordination": 4.029, "mean_bond_length_angstrom": 1.699, "formation_energy_ev_per_atom": -2.911, "static_dielectric_constant": 7.226, "refractive_index": 1.668, "tauc_gap_ev": 5.797, "bulk_modulus_gpa": 51.12, "shear_modulus_gpa": 22.891, "electronic_dielectric_constant": 2.731, "hse06_gap_between_levels_at_gamma_ev": 5.656, "failures": [], "structure_from_the_learned_potential": {"cubic_cell_side_angstrom": 10.741, "positions_angstrom": {"B": [[10.117, 4.716, 2.902], [4.703, 1.031, 1.962], [2.023, 8.27, 6.744], [7.31, 0.724, 10.616], [3.356, 1.375, 8.021], [4.785, 0.835, 10.21], [4.35, 8.42, 6.093], [1.89, 8.94, 3.193], [0.587, 10.247, 6.403], [0.089, 9.535, 10.069], [10.206, 4.286, 8.53], [0.143, 0.788, 0.841], [6.033, 5.722, 4.237], [6.553, 2.991, 7.868], [7.911, 0.788, 7.779], [7.564, 5.014, 5.992]], "O": [[10.496, 8.223, 10.094], [0.361, 3.669, 7.682], [0.639, 0.81, 6.716], [10.006, 8.508, 2.679], [1.385, 7.884, 3.962], [0.672, 10.235, 9.074], [1.714, 2.111, 4.102], [0.249, 3.665, 2.52], [7.33, 2.066, 3.788], [4.779, 8.325, 1.209], [8.851, 4.425, 3.246], [7.993, 7.024, 1.154], [9.059, 0.966, 8.409], [6.918, 3.442, 9.096], [7.704, 9.004, 5.424], [9.707, 7.26, 5.014], [3.925, 0.916, 9.161], [8.042, 5.207, 7.222], [0.794, 5.498, 10.72], [10.726, 5.922, 2.939], [10.009, 5.653, 8.594], [7.363, 10.312, 7.595], [4.06, 2.27, 4.739], [2.311, 5.242, 8.361], [2.428, 2.455, 8.211], [10.137, 9.63, 6.148], [7.199, 1.887, 7.251], [7.74, 10.237, 0.103], [1.812, 9.562, 6.248], [5.627, 3.489, 7.028], [2.389, 3.952, 5.973], [5.91, 5.336, 0.737], [1.977, 10.188, 3.711], [5.107, 2.32, 2.12], [7.864, 3.744, 5.489], [2.736, 7.731, 10.245], [6.873, 5.947, 5.329], [5.485, 8.677, 6.789], [5.608, 6.786, 3.533], [9.867, 2.29, 4.363], [5.843, 0.286, 5.496], [4.25, 8.964, 4.808], [3.244, 6.227, 1.64], [8.276, 4.499, 0.383], [7.527, 6.417, 9.465], [10.462, 10.229, 0.523], [8.096, 1.845, 0.185], [5.687, 4.418, 3.941], [7.282, 9.321, 2.593], [1.073, 7.62, 7.405], [9.556, 3.342, 9.264], [6.12, 0.985, 9.962], [3.308, 7.77, 6.651], [3.503, 0.803, 6.829], [4.322, 0.561, 0.721], [2.317, 8.697, 1.923], [8.785, 7.736, 7.463], [4.612, 0.112, 3.018], [0.526, 1.669, 10.664], [0.09, 1.039, 2.203], [2.961, 4.318, 3.368], [3.228, 3.709, 0.762]], "Si": [[8.534, 6.364, 8.229], [7.358, 5.86, 0.274], [9.109, 8.406, 6.015], [0.32, 2.161, 3.293], [8.154, 3.245, 10.14], [2.792, 3.288, 4.564], [6.568, 9.79, 6.293], [3.287, 7.741, 1.014], [10.601, 7.432, 3.667], [8.484, 3.09, 4.12], [2.023, 3.929, 7.552]], "Zr": [[0.236, 1.413, 8.614], [8.682, 8.867, 1.249], [6.008, 2.366, 5.299], [1.27, 6.832, 9.277], [1.82, 4.798, 1.42], [4.734, 4.299, 1.972], [5.515, 8.765, 2.962], [3.419, 0.154, 4.874]]}}, "structure_relaxed_by_dft": {"cubic_cell_side_angstrom": 10.726, "positions_angstrom": {"B": [[10.089, 4.71, 2.889], [4.696, 1.031, 1.954], [2.007, 8.244, 6.73], [7.317, 0.718, 10.59], [3.362, 1.369, 8.003], [4.792, 0.818, 10.181], [4.335, 8.388, 6.072], [1.878, 8.928, 3.187], [0.581, 10.234, 6.385], [0.094, 9.518, 10.047], [10.196, 4.286, 8.506], [0.14, 0.782, 0.843], [6.019, 5.728, 4.239], [6.547, 2.99, 7.857], [7.89, 0.774, 7.784], [7.536, 5.008, 6.005]], "O": [[10.48, 8.204, 10.077], [0.372, 3.67, 7.664], [0.621, 0.819, 6.696], [10.008, 8.509, 2.694], [1.394, 7.858, 3.961], [0.675, 10.218, 9.047], [1.703, 2.117, 4.102], [0.239, 3.659, 2.516], [7.31, 2.061, 3.777], [4.795, 8.329, 1.203], [8.821, 4.422, 3.23], [8.012, 7.01, 1.193], [9.034, 0.952, 8.433], [6.918, 3.434, 9.087], [7.692, 8.979, 5.403], [9.696, 7.224, 5.008], [3.925, 0.903, 9.14], [8.018, 5.195, 7.237], [0.778, 5.508, 10.714], [10.71, 5.911, 2.926], [10.003, 5.65, 8.574], [7.342, 10.281, 7.591], [4.05, 2.27, 4.725], [2.315, 5.233, 8.368], [2.44, 2.455, 8.191], [10.119, 9.612, 6.121], [7.187, 1.874, 7.243], [7.749, 10.21, 0.071], [1.809, 9.549, 6.249], [5.623, 3.495, 7.012], [2.39, 3.958, 5.962], [5.915, 5.341, 0.745], [1.944, 10.181, 3.707], [5.101, 2.323, 2.109], [7.848, 3.743, 5.487], [2.737, 7.74, 10.222], [6.846, 5.946, 5.343], [5.473, 8.643, 6.77], [5.607, 6.801, 3.534], [9.848, 2.302, 4.374], [5.839, 0.265, 5.483], [4.228, 8.95, 4.792], [3.256, 6.228, 1.633], [8.286, 4.496, 0.39], [7.536, 6.425, 9.478], [10.458, 10.205, 0.526], [8.092, 1.846, 0.198], [5.669, 4.423, 3.937], [7.288, 9.35, 2.587], [1.047, 7.596, 7.385], [9.547, 3.34, 9.24], [6.126, 0.981, 9.937], [3.29, 7.74, 6.631], [3.506, 0.809, 6.802], [4.339, 0.546, 0.713], [2.325, 8.687, 1.922], [8.767, 7.727, 7.449], [4.596, 0.121, 3.019], [0.52, 1.665, 10.646], [0.073, 1.04, 2.205], [2.948, 4.325, 3.36], [3.204, 3.704, 0.768]], "Si": [[8.525, 6.36, 8.227], [7.368, 5.86, 0.296], [9.097, 8.381, 5.998], [0.306, 2.159, 3.296], [8.152, 3.241, 10.13], [2.788, 3.291, 4.555], [6.559, 9.756, 6.283], [3.3, 7.745, 1.006], [10.594, 7.41, 3.666], [8.459, 3.092, 4.118], [2.033, 3.927, 7.542]], "Zr": [[0.226, 1.418, 8.598], [8.683, 8.868, 1.256], [5.996, 2.345, 5.293], [1.268, 6.824, 9.267], [1.812, 4.811, 1.434], [4.724, 4.298, 1.964], [5.518, 8.774, 2.965], [3.396, 0.156, 4.858]]}}, "run_times": ["melt and quench on the learned potential PET-MAD-S 1.6 (with VASP's single points, to correct its pressure), 6 runs (97 atoms): 2,841 to 3,114 s each on 4 vCPUs (Intel Xeon).", "r²SCAN+rVV10 relaxation in VASP, 6 runs (97 atoms): 246 to 377 s each on 16 vCPUs (AMD EPYC, Intel Xeon).", "r²SCAN response to a field in VASP, 4 runs (97 atoms): 883 to 1,540 s each on 16 vCPUs (Intel Xeon).", "r²SCAN response to a field in VASP (again, by damped steps, as the Born charges had missed their sum rule), 3 runs (97 atoms): 1,080 to 2,720 s each on 16 vCPUs (AMD EPYC, Intel Xeon).", "r²SCAN+rVV10 force constants in VASP, 4 runs (97 atoms): 456 to 765 s each on 16 vCPUs (AMD EPYC, Intel Xeon).", "r²SCAN+rVV10 elastic constants in VASP, 5 runs (97 atoms): 722 to 1,010 s each on 16 vCPUs (AMD EPYC, Intel Xeon).", "HSE06 levels in VASP, 4 runs (97 atoms): 101 to 162 s each on 16 vCPUs (AMD EPYC, Intel Xeon).", "r²SCAN optical spectrum in VASP, 4 runs (97 atoms): 413 to 705 s each on 16 vCPUs (AMD EPYC, Intel Xeon).", "r²SCAN+rVV10 elastic constants in VASP, with no result: 1,069 s on 16 vCPUs (AMD EPYC)."]}